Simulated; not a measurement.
{"formula": "KZnInBr4", "space_group": "P2_1/m", "property": "relaxed structure and formation energy", "method": {"name": "r²SCAN+rVV10", "program": "dft"}, "notes": ["A learned potential took the relaxation's first steps, and DFT finished it. No distortion of lower symmetry was looked for, except any that an order of spins or orbitals brings, so the crystal may be unstable against one.", "The hull is built from a list of measured and predicted phases of these elements, in the same method. Most of those were relaxed by a learned potential and then loosely by DFT, which in a few left the potential's cell as it was.", "A label such as Br1 counts that element's sites, in the structure's order.", "The formation energy is relative to bcc K, hcp Zn, fcc In and solid Br₂.", "Our list of phases has no other structure of this formula, so none was compared.", "The gap of a halide in r²SCAN+rVV10 is typically 25 to 35% too narrow, by our tests."], "values": {"formation_energy_eV_per_atom": -1.219, "energy_above_hull_meV_per_atom": 9, "cohesive_energy_eV_per_atom": 2.82, "band_gap_eV": 3.5, "gap_is_direct": false, "least_direct_gap_eV": 3.72, "density_g_per_cm3": 4.03, "volume_Å3_per_atom": 31.7, "magnetic_order": "none", "dimensions_of_bonding": 3, "is_polar": false, "nearest_neighbours_Å": {"Zn–Br": 2.38, "K–Br": 3.24, "In–Br": 3.27}, "neighbours": {"K": "9 Br (6 at 3.24 to 3.41 and 3 at 3.83 to 3.97 Å) and 2 Zn at 3.76 and 3.87 Å", "Zn": "4 Br (1 at 2.38, 1 at 2.40 and 2 at 2.42 Å) [ZnBr₄ tetrahedron, angles 101 to 115°]", "In": "8 Br at 3.27 to 3.78 Å", "Br1": "1 Zn at 2.38 Å, 1 K at 3.24 Å and 3 In (1 at 3.27 and 2 at 3.78 Å)", "Br2": "1 Zn at 2.40 Å, 4 K (1 at 3.32, 2 at 3.83 and 1 at 3.97 Å) and 1 In at 3.41 Å", "Br3": "1 Zn at 2.42 Å, 2 In at 3.31 and 3.36 Å and 2 K at 3.33 and 3.41 Å"}, "shortest_distances_of_other_pairs_Å": {"Zn–In": 3.9}, "lowest_mixture_of_other_formulas": [{"formula": "K2ZnBr4", "space_group": "P2_1", "share_of_atoms": 0.5, "formation_energy_eV_per_atom": -1.598, "structure_is_from": "the Materials Project"}, {"formula": "InBr", "space_group": "Cmcm", "share_of_atoms": 0.286, "formation_energy_eV_per_atom": -0.741, "structure_is_from": "the Materials Project"}, {"formula": "ZnBr2", "space_group": "I4_1/acd", "share_of_atoms": 0.214, "formation_energy_eV_per_atom": -1.011, "structure_is_from": "the Materials Project"}], "energy_above_that_mixture_meV_per_atom": 9}, "structure": {"cell": {"a": 7.052, "b": 7.293, "c": 9.136, "beta": 109.16}, "sites": [["K", "2e", 0.2091, 0.25, 0.0432], ["Zn", "2e", 0.7888, 0.25, 0.2118], ["In", "2e", 0.2747, 0.25, 0.5735], ["Br", "2e", 0.5777, 0.25, 0.3684], ["Br", "2e", 0.617, 0.25, 0.9371], ["Br", "4f", -0.0188, 0.0059, 0.7254]], "relaxed_in": "r²SCAN+rVV10", "before_relaxation": {"source": "a calculated one from the Alexandria database", "space_group": "P2_1/m", "cell": {"a": 7.529, "b": 7.539, "c": 9.106, "beta": 108.14}, "sites": [["K", "2e", 0.2236, 0.25, 0.0557], ["Zn", "2e", 0.7724, 0.25, 0.2034], ["In", "2e", 0.2593, 0.25, 0.5692], ["Br", "2e", 0.5815, 0.25, 0.3735], ["Br", "2e", 0.5983, 0.25, 0.9296], ["Br", "4f", 0.0084, 0.0011, 0.7376]]}}, "notes_on_the_results": {"notes": ["Through its 4 Br, Zn shares edges with 3 In, and corners with 2 In. Through its 8 Br, In shares edges with 3 Zn and 4 In, and corners with 2 Zn and 2 In. That count leaves out K.", "No moments survive from a start with parallel spins.", "The band gap is indirect, from a point near k = (0, 0.43, 0.49) to the zone-boundary point k = (0, 0, 0.5). The least direct gap lies at the zone-boundary point k = (0, 0, 0.5). Here k is in the reciprocal axes of the conventional cell."], "on_the_method": {"known_error": "On compounds with a large volume per atom in our tests, it missed measured formation enthalpies by 0.06 eV per atom and volumes by 1.7% on average. Its competing phases and elements may have used any of our builds. Put on one zero, their energies agreed within 0.13 meV per atom in nine of ten, but about one magnetic run in fifty ended in another state."}}, "run_times": {"relaxation_and_ground_state": ["The learned potential PET-MAD, first guess at the structure, which DFT may not use (14 atoms): 10 s on 4 vCPUs (AMD EPYC).", "r²SCAN+rVV10 single point (14 atoms, 3×3×3 k-mesh, spin-polarised): 14 s on 16 vCPUs (Intel Xeon).", "r²SCAN+rVV10 relaxation, 2 runs (14 atoms): 9 s (3×3×3 k-mesh, 9 steps) and 14 s (90 k-points, 2 steps) on 16 vCPUs.", "r²SCAN+rVV10 single point with band energies, 4 runs (14 atoms, 24 k-points): from 4 s (bands at 36 k-points) to 14 s (bands at 75 k-points) on 16 vCPUs, summing to 29 s.", "Together these used 18 vCPU-minutes."]}}